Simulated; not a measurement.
{"formula": "C8H20BNaO4", "space_group": "P2_12_12", "property": "piezoelectric response", "method": {"name": "r²SCAN+rVV10, from the Berry phases and stresses of strained cells, the Born charges and the vibrations at Γ, at 0 K, with the response to a field in r²SCAN", "program": "dft", "known_error": "In our tests of r²SCAN on three crystals like wurtzite, d₃₃ was 2 to 20% from the measured one, and a soft crystal's coefficients, or those whose electrons' and atoms' parts largely cancel, can be much further off."}, "notes": ["The H nuclei's zero-point motion is left out, and can change the response greatly where a hydrogen bond is short or a group of atoms turns easily.", "The coefficients are the independent ones of one domain, in Voigt's notation, with x along a and y in the plane of a and b. e is for a held strain, and d for a free crystal. Both change sign in the inverted crystal.", "The remaining notes are on the crystal's structure and ground state.", "The gap in r²SCAN+rVV10 is typically 20 to 30% too narrow, by our tests."], "caution": "Some of these results are doubtful; see the notes after them.", "structure": {"cell": {"a": 7.314, "b": 14.923, "c": 5.731}, "sites": [["Na", "2a", 0, 0, 0.2377], ["H", "4c", 0.0425, 0.3021, 0.0833], ["H", "4c", 0.0773, 0.1865, 0.7308], ["H", "4c", 0.1181, 0.3743, 0.8584], ["H", "4c", 0.0826, 0.6292, 0.5438], ["H", "4c", 0.1166, 0.4533, 0.2463], ["H", "4c", 0.1252, 0.7376, 0.43], ["H", "4c", 0.2378, 0.1953, 0.341], ["H", "4c", 0.2301, 0.8724, 0.6429], ["H", "4c", 0.2683, 0.2927, 0.9747], ["H", "4c", 0.2537, 0.1163, 0.8349], ["B", "2a", 0, 0, 0.7371], ["C", "4c", 0.1596, 0.34, 0.0184], ["C", "4c", 0.1795, 0.1367, 0.6765], ["C", "4c", 0.1899, 0.6772, 0.4989], ["C", "4c", 0.227, 0.4069, 0.1969], ["O", "4c", 0.0923, 0.0617, 0.5759], ["O", "4c", 0.1251, 0.9549, 0.8992]], "relaxed_in": "r²SCAN+rVV10", "starting_structure": "a measured one from the Crystallography Open Database"}, "values": {"largest_longitudinal_e_C_per_m2": 0.04, "largest_longitudinal_d_pC_per_N": null, "largest_shear_d_pC_per_N": null, "size_of_hydrostatic_d_pC_per_N": 0.0, "largest_longitudinal_g_mV_m_per_N": null, "largest_thickness_coupling_k2_percent": 0.5, "largest_shear_thickness_coupling_k2_percent": null, "largest_clamped_film_e31f_C_per_m2": 0.1, "largest_harvesting_figure_GPa": 0.38, "e_C_per_m2": {"e14": 0.08, "e25": 0.01, "e36": 0.01}, "d_pC_per_N": null, "elastic_constants_GPa": {"C11": 10.5, "C12": 7.6, "C13": 5.5, "C22": 14.5, "C23": 5.7, "C33": 37.4, "C44": 3.6, "C55": 3.6, "C66": 1.2}}, "ground_state": {"method": "r²SCAN+rVV10", "program": "dft", "energy_above_hull_meV_per_atom": 108, "magnetic_order": "none"}, "notes_on_the_results": {"notes": ["Strain coefficients, for a free crystal, as calculated but too unsure to count: d₁₄ = 22.5, d₂₅ = 3.9 and d₃₆ = 5.0 pC/N.", "The longitudinal e is largest in size along (x, y, z) = (0.58, 0.58, 0.58), at +0.04 C/m². Of that, +0.07 comes from the electrons with the atoms held, and −0.03 from the atoms' shifts.", "A plate's most nearly longitudinal thickness vibration has a coupling k² of up to 0.5%, with the plate's normal along (x, y, z) = (0.67, 0.60, 0.43). Along it, the stiffness against stretching is 12 GPa. A shear thickness vibration's k² is too unsure to count as a result, since a small error in the forces would change it by more than a quarter.", "In a film that its substrate holds in the plane, the transverse coefficient e₃₁,f, which is the charge on its faces for a stretch in the plane, is up to 0.10 C/m² in size, with the film's normal along (x, y, z) = (0.84, 0.46, 0.29). With that normal, e₃₁,f is −0.10 C/m² for a stretch along (x, y, z) = (0.04, −0.58, 0.81), against +0.01 for one across that. Of the −0.10, −0.12 comes from the electrons with the atoms held, and +0.02 from the atoms' shifts. The harvesting figure e₃₁,f²/ε is up to 0.38 GPa, with the normal along (x, y, z) = (0.85, 0.44, 0.29).", "The strain coefficients d are too unsure to count one by one, since together they would change by more than a quarter with C₁₁, C₂₂, … C₆₆ each 1 GPa stiffer and the vibrations stiffer by their likely error. Most of that change comes from the vibrations, the lowest of which is at 20 cm⁻¹. So stiffened, the largest longitudinal d would be 4.0 pC/N, a plate's largest voltage coefficient g would be 169 mV m/N and the largest shear coefficient would be 12.1 pC/N. The crystal isn't polar, so an equal pressure on all sides gives no polarisation.", "No total e here reaches 0.1 C/m², and two programs' values can differ by 0.02 C/m², so e and the figures that follow from it are rough.", "Those oversensitive figures came out as follows: the shear k² 3.5%, the largest longitudinal d 6.0 pC/N, a plate's largest g 238.2 mV m/N and the largest shear coefficient 22.5 pC/N.", "The lowest vibration at Γ, at 20 cm⁻¹, is too near zero to tell whether the crystal would distort.", "The remaining notes are on the crystal's structure and ground state.", "Its volume ends 7% smaller than in the measured structure from which it began. The calculation leaves out thermal and zero-point expansion."]}, "run_times": {"this_property": ["r²SCAN+rVV10 finite-difference Γ-point phonons with their ground state (68 atoms, 18 k-points): 20 min on 16 vCPUs (Intel Xeon).", "r²SCAN DFPT permittivity and Born charges with their ground state (68 atoms, 18 k-points, further k-points of its own for the field's response): 32 s on 16 vCPUs (Intel Xeon).", "r²SCAN+rVV10 single point with Berry-phase polarisation, 7 runs (68 atoms, 40 k-points): 10 to 35 s each on 16 vCPUs, summing to 2.9 min.", "Together these used 6.4 vCPU-hours."]}}